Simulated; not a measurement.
{"formula": "LuNi2B2C", "space_group": "I4/mmm", "property": "the elastic constants, and the bulk, shear and Young's moduli", "method": {"name": "small strains, starting from the crystal as relaxed in r²SCAN+D3", "program": "our DFT code", "run_in": "r²SCAN+D3", "as_run": ["Our DFT code strained the relaxed crystal, in r²SCAN+D3."], "in_general": "The cell is strained slightly along each independent direction, its atoms are relaxed, and the elastic constants are read from the stresses, in the ground state's own method and magnetic order. The moduli are Hill's means for a dense polycrystal at 0 K. They say how a perfect crystal gives at first, and nothing of when it yields or breaks. Our DFT code, VASP or ABINIT gives the forces and stresses, and our own scripts fit the constants to them. Outside our DFT code they also relax the atoms, and they correct VASP's stress for its cutoff."}, "notes": ["Our DFT code strained the relaxed crystal, in r²SCAN+D3."], "values": {"bulk_modulus_in_GPa": 209, "shear_modulus_in_GPa": 86, "Young's_modulus_in_GPa": 226}, "structure": {"cell": {"a": 3.425, "c": 10.508}, "sites": [["Lu", "2a", 0, 0, 0], ["Ni", "4d", 0, 0.5, 0.25], ["B", "4e", 0, 0, 0.3588], ["C", "2b", 0, 0, 0.5]], "relaxed_in": "r²SCAN+D3", "starting_structure": "a calculated one from the Materials Project"}, "notes_on_the_results": {"notes": ["Elastic constants in GPa (atoms relaxed under strains of about 2%, x along a and y in the plane of a and b): C₁₁ = 312, C₁₂ = 180, C₁₃ = 139, C₃₃ = 343, C₄₄ = 63.1, C₆₆ = 162.", "A polycrystal, by Hill's mean: bulk modulus 209 GPa, shear modulus 85.7 GPa, Young's modulus 226 GPa, Poisson's ratio 0.32."]}, "run_times": {"this_calculation": ["Our DFT code, r²SCAN+D3 relaxation in a fixed cell for the elastic constants, 4 runs (6 atoms, 20×20×20 k-mesh): from 56 s (4 steps) to 1.8 min (5 steps) on 16 vCPUs (AMD EPYC), summing to 5.8 min."]}}